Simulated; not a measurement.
{"formula": "Ba3ZnNb2O9", "space_group": "P-3m1", "property": "effective masses", "method": {"name": "r²SCAN without spin–orbit coupling or phonons, as the bare bands' conductivity masses, averaged over each edge's carriers at 300 K", "program": "The DFT code and BoltzTraP2 26.3.1", "known_error": "In our tests against HSE06 with spin–orbit coupling, r²SCAN's mean masses were 8% off for the electrons of 12 semiconductors and 13% off for the holes of nine, which were mostly too light."}, "notes": ["A carrier's mass is the harmonic mean over directions.", "The distance to the next band is the least at one k-point, among the states within 0.1 eV of the edge.", "The remaining notes are on the crystal's structure and ground state.", "In a wide-gap oxide of Ti, V, Nb, Ta, Mo or W, the gap in r²SCAN is typically 0 to 15% below the measured edge of absorption, by our tests."], "structure": {"cell": {"a": 5.789, "c": 7.11}, "sites": [["Ba", "1a", 0, 0, 0], ["Ba", "2d", "1/3", "2/3", 0.3353], ["Zn", "1b", 0, 0, 0.5], ["Nb", "2d", "1/3", "2/3", 0.8227], ["O", "3e", 0.5, 0, 0], ["O", "6i", 0.1722, 0.8278, 0.6757]], "relaxed_in": "r²SCAN", "starting_structure": "a calculated one from the Materials Project"}, "values": {"electron_mass_mₑ": 1.2, "electron_masses_by_direction_mₑ": {"in the ab plane": 1.0, "along c": 1.8}, "electron_density_of_states_mass_mₑ": 1.2, "effective_density_of_conduction_states_at_300_K_per_cm3": 3.1e+19, "conduction_bottom_at": "Γ", "distance_to_the_next_conduction_band_eV": 0.11, "hole_mass_mₑ": 1.7, "hole_masses_by_direction_mₑ": {"in the ab plane": 1.7, "along c": 1.8}, "hole_density_of_states_mass_mₑ": 4.7, "effective_density_of_valence_states_at_300_K_per_cm3": 2.5e+20, "valence_top_at": "A", "distance_to_the_next_valence_band_eV": 0.0}, "ground_state": {"method": "r²SCAN", "program": "dft", "energy_above_hull_meV_per_atom": 0, "magnetic_order": "none"}, "notes_on_the_results": {"notes": ["Two bands meet at the valence top."]}, "run_times": {"this_property": ["r²SCAN single point with band energies, 2 runs (15 atoms, 4×4×4 k-mesh): 11 s (bands at 40 k-points) and 17 s (bands at 38 k-points) on 4 vCPUs.", "r²SCAN single point with band energies, 4 runs (15 atoms, 4×4×4 k-mesh): from 18 s (bands at 258 k-points) to 26 s (bands at 320 k-points) on 16 vCPUs, summing to 82 s.", "BoltzTraP2, band interpolation and Boltzmann transport (15 atoms, 10 bands, 529 irreducible k-points): 22 s on 4 vCPUs (AMD EPYC).", "Together these used 25 vCPU-minutes."]}}